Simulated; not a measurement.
{"material": "Ti₂Cu₃ on Ge(110)", "family": "metallic compounds on silicon and germanium", "design": {"semiconductor": "Ge", "face": "(110)", "contact": "Ti2Cu3"}, "name": "Ti₂Cu₃ on Ge(110)", "semiconductor": "Ge", "semiconductor_face": "(110)", "contact": "Ti2Cu3", "contact_structure": "relaxed from COD 1525232", "contact_space_group": "P4/nmm", "spin": "none, so any magnetic order is left out", "terminating_element": null, "segregated_element": null, "method": "Periodic cells of alternating semiconductor and contact, each with two interfaces and its own orientation of the contact, which takes the strain. The learned potential PET-MAD chose each cell's endings and arrangement. Our DFT code then relaxed all but the semiconductor's middle in r²SCAN (PAW, 480 eV). A barrier joins r²SCAN's Fermi level to the bulk's HSE06 band edges through the electrostatic potential in that middle, with spin–orbit coupling in the valence edge. It and the interface energy are means of the cell's two interfaces. The interface energy is against the bulk semiconductor and the strained contact, whose strain energy is the learned potential's, at the chemical potentials given, which are in the middle of any range that is left free, and against the pure element for any added atoms. That with no reservoir has each cell at the potentials that favour it least, of those that the two crystals allow. A relaxation has settled once its forces are under 0.12 eV/Å and the next step promises under 0.03 eV, or once they are under 0.35 eV/Å and two steps have gained under 0.03 eV.", "check_against_measurements": {"summary": "This method failed its comparison with measurements on such contacts. Against published barriers of 12 compound contacts on Si and Ge, half of them sputtered nitrides and most with one reading, it was 0.30 eV off (root mean square). The difference between two contacts was 0.36 eV off, which is worse than the 0.26 eV of predicting none, and had the right sign in only 7 of 18 pairs that differ by 0.2 eV or more. Three of the nitrides, including the worst miss, had an amorphous layer at the interface, which the calculation lacks, but it fails without them too. SiGe and interface energies are unchecked. So these values are this method's, and aren't known to be a real contact's.", "properties": {}}, "known_limit": "In the comparison with measurements, six of the seven contacts on Ge whose electron barriers were calculated under 0.35 eV measure 0.49 to 0.60 eV. So a low calculated electron barrier on Ge, or a high one for holes, is probably not a real contact's.", "notes": ["every interface is clean and at 0 K; the search lets the outer 3 to 4 Å of each crystal mix, which for a reactive metal can take up most or all of the contact, as that may be only 11 Å thick", "the search is short and can miss the lowest arrangement, and the barriers have no image lowering or band bending", "the k-mesh is shifted to leave out the zone's centre, so states at a band's very edge aren't sampled; a negative barrier means that the Fermi level lies in the band, and its size is rough", "VASP supplied the band edges' small steps from the k-mesh to the true extrema, and the spin–orbit shift"], "caution": "Some of these results are doubtful; see the notes after them.", "electron_barrier_eV": 0.55, "hole_barrier_eV": 0.1, "hse06_band_gap_eV": 0.65, "interface_energy_J_per_m2": -0.23, "interface_energy_with_no_reservoir_J_per_m2": 0.02, "values_are": "means over the cells", "cells_without_a_result": 0, "barrier_standard_error_eV": 0.16, "barrier_standard_error_is": "from the difference between a cell's two interfaces", "chemical_potentials_against_the_elements_eV": {"Ge": 0.0, "Ti": -0.16, "Cu": -0.11}, "cells": [{"contact_face": "(001)", "contact_strains_percent": [1.6, -4.2], "area_angstrom2": 113.9, "formula": "Cu73Ge127Ti74", "electron_barrier_eV": 0.55, "hole_barrier_eV": 0.1, "interface_energy_J_per_m2": -0.34, "rough_electron_barriers_at_the_semiconductors_upper_and_lower_faces_from_the_field_in_its_middle_eV": [0.25, 0.85], "depth_of_the_deepest_atom_whose_bonding_differs_from_the_bulks_angstrom": 4.1, "k_mesh": [4, 2, 1], "largest_force_eV_per_angstrom": 0.111, "relaxation_settled": true, "thickest_mixed_layer_angstrom": 3.3, "contact_atoms": 147, "contact_atoms_over_3.6_angstrom_from_the_semiconductors": 87, "structure_from_the_learned_potential": {"lattice_angstrom": [[-8.027, 5.676, 0.0], [-4.013, -11.351, 0.0], [-2.933, -3.907, 42.057]], "species": ["Cu", "Cu", "Cu", "Cu", "Cu", "Cu", "Cu", "Cu", "Cu", "Cu", "Cu", "Cu", "Ti", "Ti", "Ti", "Ti", "Ti", "Ti", "Ti", "Ti", "Ti", "Ti", "Ti", "Ti", "Ge", "Ge", "Ge", "Ge", "Ti", "Ti", "Ti", "Ti", "Ti", "Ti", "Ti", "Ti", "Ti", "Ge", "Ge", "Ge", "Ti", "Ge", "Ge", "Ge", "Ge", "Ge", "Ti", "Ti", "Ge", "Ti", "Cu", "Ge", "Ge", "Ge", "Ge", "Ge", "Ge", "Ge", "Ge", "Ge", "Ge", "Ge", "Ge", "Ge", "Ge", "Ge", "Ge", "Ge", "Ge", "Ge", "Ge", "Ge", "Ge", "Ge", "Ge", "Ge", "Ge", "Ge", "Ge", "Ge", "Ge", "Ge", "Ge", "Ge", "Ge", "Ge", "Ge", "Ge", "Ge", "Ge", "Ge", "Ge", "Ge", "Ge", "Ge", "Ge", "Ge", "Ge", "Ge", "Ge", "Ge", "Ge", "Ge", "Ge", "Ge", "Ge", "Ge", "Ge", "Ge", "Ge", "Ge", "Ge", "Ge", "Ge", "Ge", "Ge", "Ge", "Ge", "Ge", "Ge", "Ge", "Ge", "Ge", "Ge", "Ge", "Ge", "Ge", "Ge", "Ge", "Ge", "Ge", "Ge", "Ge", "Ge", "Ge", "Ge", "Ge", "Ge", "Ge", "Ge", "Ge", "Ge", "Ge", "Ge", "Ge", "Ge", "Ge", "Ge", "Ge", "Ge", "Ge", "Ge", "Ti", "Ge", "Ge", "Ti", "Ti", "Ge", "Ti", "Ti", "Ge", "Ti", "Ge", "Ti", "Ge", "Ti", "Ti", "Ge", "Ti", "Ge", "Ti", "Ge", "Ti", "Ti", "Ge", "Ge", "Ge", "Ge", "Ti", "Ti", "Ti", "Ti", "Ti", "Ti", "Ti", "Ti", "Ti", "Ti", "Ti", "Ti", "Cu", "Cu", "Cu", "Cu", "Cu", "Cu", "Cu", "Cu", "Cu", "Cu", "Cu", "Cu", "Cu", "Cu", "Cu", "Cu", "Cu", "Cu", "Cu", "Cu", "Cu", "Cu", "Cu", "Cu", "Ti", "Ti", "Ti", "Ti", "Ti", "Ti", "Ti", "Ti", "Ti", "Ti", "Ti", "Ti", "Cu", "Cu", "Cu", "Cu", "Cu", "Cu", "Cu", "Cu", "Cu", "Cu", "Cu", "Cu", "Cu", "Cu", "Cu", "Cu", "Cu", "Cu", "Cu", "Cu", "Cu", "Cu", "Cu", "Cu", "Ti", "Ti", "Ti", "Ti", "Ti", "Ti", "Ti", "Ti", "Ti", "Ti", "Ti", "Ti", "Cu", "Cu", "Cu", "Cu", "Cu", "Cu", "Cu", "Cu", "Cu", "Cu", "Cu", "Cu"], "cartesian_positions_angstrom": [[-3.641, -1.074, -17.014], [-6.166, -9.44, -16.934], [-4.183, -3.801, -16.9], [-11.598, -4.888, -16.858], [-8.266, -5.653, -16.823], [-5.577, -6.872, -16.835], [-8.174, 3.763, -16.829], [-10.214, -1.861, -16.776], [-5.64, 2.692, -16.764], [-7.628, -3.04, -16.733], [-6.279, -0.012, -16.772], [-9.553, 0.702, -16.771], [-2.309, -2.732, -15.694], [-6.209, -4.825, -15.514], [-1.511, -0.046, -15.52], [-5.486, -2.039, -15.478], [-7.468, -7.805, -15.45], [-4.319, 0.896, -15.422], [-3.524, -5.872, -15.356], [-9.62, -3.859, -15.339], [-10.437, -6.686, -15.243], [-7.375, 1.684, -15.148], [-4.394, -8.545, -15.134], [-8.411, -1.123, -14.936], [-1.654, -4.581, -14.089], [-3.357, -1.067, -13.949], [-8.262, -5.703, -13.981], [-3.862, -10.672, -13.715], [-4.182, -3.625, -13.633], [-5.251, 2.765, -13.497], [-5.871, -6.815, -13.476], [-0.776, -1.937, -13.477], [-7.123, -3.334, -13.459], [-5.943, -0.463, -13.422], [-2.464, 1.369, -13.207], [-9.812, -3.7, -12.516], [-3.112, -6.251, -12.512], [-10.309, -6.531, -12.376], [-8.527, -1.408, -12.247], [-4.318, -8.569, -12.208], [-7.85, 1.132, -12.18], [-5.515, -4.962, -11.866], [-2.318, -3.463, -11.755], [-4.844, 0.987, -11.546], [-7.346, -8.154, -11.529], [-5.459, -2.381, -11.499], [-3.269, -1.076, -11.099], [-8.079, -5.816, -11.024], [-8.028, 3.471, -10.978], [-3.99, -11.016, -10.825], [-7.736, -3.21, -10.769], [-2.279, 1.318, -10.155], [-3.92, -5.943, -9.966], [-9.835, -4.312, -9.885], [-8.047, -0.194, -9.865], [-6.417, 1.716, -9.856], [-2.026, -4.459, -9.562], [-6.218, -4.756, -9.453], [-8.008, -6.85, -8.319], [-3.938, -1.253, -8.301], [-8.004, 4.57, -8.273], [-6.189, -8.579, -8.076], [-10.038, -2.869, -7.978], [-5.862, -2.826, -7.967], [-4.093, -7.266, -7.947], [-1.931, -2.647, -7.897], [-7.97, -1.569, -7.892], [-6.037, 3.088, -7.882], [-6.02, -4.257, -6.02], [-6.02, 1.419, -6.02], [-2.007, -4.257, -6.02], [-2.007, 1.419, -6.02], [-10.033, -4.257, -6.02], [-4.013, 0.0, -6.02], [-8.027, -5.676, -6.02], [0.0, 0.0, -6.02], [-4.013, -5.676, -6.02], [-8.027, 0.0, -6.02], [-4.013, -1.419, -4.013], [-8.027, -7.095, -4.013], [-8.027, 4.257, -4.013], [-4.013, -7.095, -4.013], [-8.027, -1.419, -4.013], [-6.02, -8.514, -4.013], [-6.02, -2.838, -4.013], [-10.033, -2.838, -4.013], [-2.007, -2.838, -4.013], [-6.02, 2.838, -4.013], [-2.007, 1.419, -2.007], [-6.02, -4.257, -2.007], [-10.033, -4.257, -2.007], [-2.007, -4.257, -2.007], [-6.02, 1.419, -2.007], [-4.013, -5.676, -2.007], [-4.013, 0.0, -2.007], [-8.027, 0.0, -2.007], [0.0, 0.0, -2.007], [-8.027, -5.676, -2.007], [-4.013, -7.095, 0.0], [-4.013, -1.419, 0.0], [-8.027, -1.419, 0.0], [-8.027, 4.257, 0.0], [-8.027, -7.095, 0.0], [-2.007, -2.838, 0.0], [-6.02, -8.514, 0.0], [-6.02, 2.838, 0.0], [-10.033, -2.838, 0.0], [-6.02, -2.838, 0.0], [-2.007, -4.257, 2.007], [-2.007, 1.419, 2.007], [-6.02, 1.419, 2.007], [-10.033, -4.257, 2.007], [-6.02, -4.257, 2.007], [0.0, 0.0, 2.007], [-4.013, -5.676, 2.007], [-8.027, -5.676, 2.007], [-8.027, 0.0, 2.007], [-4.013, 0.0, 2.007], [-8.027, 4.257, 4.013], [-4.013, -7.095, 4.013], [-8.027, -7.095, 4.013], [-8.027, -1.419, 4.013], [-4.013, -1.419, 4.013], [-10.033, -2.838, 4.013], [-2.007, -2.838, 4.013], [-6.02, -2.838, 4.013], [-6.02, 2.838, 4.013], [-6.02, -8.514, 4.013], [-10.033, -4.257, 6.02], [-2.007, -4.257, 6.02], [-6.02, -4.257, 6.02], [-6.02, 1.419, 6.02], [-2.007, 1.419, 6.02], [-8.027, 0.0, 6.02], [0.0, 0.0, 6.02], [-4.013, 0.0, 6.02], [-8.027, -5.676, 6.02], [-4.013, -5.676, 6.02], [-7.93, 4.253, 7.923], [-5.824, -8.398, 7.905], [-8.043, -7.143, 7.974], [-1.98, -2.773, 7.99], [-6.048, 2.694, 8.038], [-6.082, -2.781, 8.034], [-4.06, -1.285, 8.117], [-8.188, -1.314, 8.251], [-10.092, -3.016, 8.296], [-3.862, -6.853, 8.346], [-1.717, -4.878, 9.455], [-11.341, -5.484, 9.688], [-6.203, -9.605, 10.009], [-5.954, -4.242, 10.053], [-6.383, -6.922, 10.073], [-8.977, -6.201, 10.179], [-7.366, 1.606, 10.164], [-3.64, -2.947, 10.168], [-4.781, 2.484, 10.318], [-3.885, -0.045, 10.48], [-3.81, -8.69, 10.669], [-8.646, -3.602, 10.683], [-1.301, -2.251, 10.824], [-3.829, -5.75, 10.8], [-7.875, -0.95, 10.944], [-6.858, 3.792, 11.588], [-5.66, -2.023, 11.617], [-0.827, 0.128, 11.826], [-5.982, 0.542, 12.159], [-10.114, -1.726, 12.177], [-9.282, 1.09, 12.29], [-10.48, -4.775, 12.326], [-6.707, -9.489, 12.538], [-5.508, -7.048, 12.523], [-8.075, -6.084, 12.619], [-3.242, -1.332, 12.686], [-3.893, -3.972, 12.726], [-7.214, -3.504, 12.958], [-5.061, 2.819, 13.173], [-8.745, 3.602, 13.387], [-4.166, -8.925, 13.92], [-8.277, -1.085, 14.055], [-3.15, -6.063, 14.194], [-10.563, -6.537, 14.284], [-5.32, -2.164, 14.318], [-7.198, 1.776, 14.388], [-9.288, -3.796, 14.408], [-5.986, -5.152, 14.397], [-1.503, 0.101, 14.549], [-4.493, 0.612, 14.521], [-6.95, -7.781, 14.637], [-2.522, -3.278, 14.738], [-8.444, -5.938, 15.736], [-9.034, 0.735, 15.838], [-6.592, -0.362, 15.852], [-7.162, -3.078, 15.814], [-5.136, 2.842, 15.879], [-10.647, -2.245, 15.88], [-4.928, -6.812, 15.949], [-8.516, 3.556, 15.931], [-3.214, -1.143, 15.937], [-11.232, -4.761, 15.906], [-6.732, -9.784, 16.105], [-4.485, -4.104, 16.029], [-4.652, -8.896, 17.082], [-9.197, -3.94, 17.083], [-6.479, -5.109, 17.087], [-1.189, -0.112, 17.191], [-10.511, -6.833, 17.062], [-7.116, -7.622, 17.207], [-2.415, -3.158, 17.257], [-7.113, 1.788, 17.075], [-4.656, 0.601, 17.152], [-3.02, -5.75, 17.065], [-8.578, -1.382, 16.964], [-5.216, -2.03, 17.093], [-6.503, -9.718, 18.622], [-11.276, -4.878, 18.555], [-8.46, -5.913, 18.51], [-3.26, -1.114, 18.533], [-8.388, 3.533, 18.535], [-5.218, 2.702, 18.505], [-4.412, -4.054, 18.57], [-9.164, 0.727, 18.503], [-6.511, -0.308, 18.53], [-5.155, -6.781, 18.55], [-10.486, -2.176, 18.501], [-7.266, -3.042, 18.469], [-4.559, -8.85, 19.993], [-9.164, -3.9, 19.948], [-6.518, -5.039, 19.926], [-1.14, -0.128, 19.956], [-10.518, -6.928, 19.956], [-7.126, -7.632, 19.954], [-2.457, -3.152, 19.935], [-7.101, 1.784, 19.942], [-4.586, 0.616, 19.956], [-3.061, -5.79, 19.948], [-8.583, -1.302, 19.954], [-5.17, -2.022, 19.939], [-6.562, -9.783, 21.204], [-11.153, -4.858, 21.18], [-8.552, -5.972, 21.173], [-3.141, -1.068, 21.157], [-8.506, 3.473, 21.171], [-5.111, 2.73, 21.166], [-4.482, -4.106, 21.164], [-9.096, 0.844, 21.149], [-6.574, -0.329, 21.175], [-5.089, -6.729, 21.172], [-10.578, -2.239, 21.162], [-7.169, -2.939, 21.148], [-4.424, -8.817, 22.634], [-9.26, -3.943, 22.627], [-6.459, -4.969, 22.517], [-1.209, -0.17, 22.588], [-10.464, -6.885, 22.613], [-7.215, -7.724, 22.565], [-2.406, -3.089, 22.58], [-7.22, 1.736, 22.594], [-4.447, 0.652, 22.601], [-3.154, -5.848, 22.574], [-8.487, -1.198, 22.602], [-5.223, -2.064, 22.564], [-6.521, -9.788, 24.003], [-11.146, -4.891, 24.094], [-8.564, -6.009, 23.974], [-3.072, -1.047, 24.044], [-8.52, 3.503, 24.014], [-5.14, 2.708, 23.969], [-4.48, -4.133, 23.927], [-9.135, 0.85, 24.036], [-6.553, -0.305, 23.983], [-5.117, -6.739, 23.866], [-10.547, -2.217, 24.063], [-7.189, -2.882, 23.987]]}, "structure_relaxed_in_r2scan": {"lattice_angstrom": [[-8.027, 5.676, 0.0], [-4.013, -11.351, 0.0], [-2.893, -3.891, 42.069]], "species": ["Cu", "Cu", "Cu", "Cu", "Cu", "Cu", "Cu", "Cu", "Cu", "Cu", "Cu", "Cu", "Ti", "Ti", "Ti", "Ti", "Ti", "Ti", "Ti", "Ti", "Ti", "Ti", "Ti", "Ti", "Ge", "Ge", "Ge", "Ge", "Ti", "Ti", "Ti", "Ti", "Ti", "Ti", "Ti", "Ti", "Ti", "Ge", "Ge", "Ge", "Ti", "Ge", "Ge", "Ge", "Ge", "Ge", "Ti", "Ti", "Ge", "Ti", "Cu", "Ge", "Ge", "Ge", "Ge", "Ge", "Ge", "Ge", "Ge", "Ge", "Ge", "Ge", "Ge", "Ge", "Ge", "Ge", "Ge", "Ge", "Ge", "Ge", "Ge", "Ge", "Ge", "Ge", "Ge", "Ge", "Ge", "Ge", "Ge", "Ge", "Ge", "Ge", "Ge", "Ge", "Ge", "Ge", "Ge", "Ge", "Ge", "Ge", "Ge", "Ge", "Ge", "Ge", "Ge", "Ge", "Ge", "Ge", "Ge", "Ge", "Ge", "Ge", "Ge", "Ge", "Ge", "Ge", "Ge", "Ge", "Ge", "Ge", "Ge", "Ge", "Ge", "Ge", "Ge", "Ge", "Ge", "Ge", "Ge", "Ge", "Ge", "Ge", "Ge", "Ge", "Ge", "Ge", "Ge", "Ge", "Ge", "Ge", "Ge", "Ge", "Ge", "Ge", "Ge", "Ge", "Ge", "Ge", "Ge", "Ge", "Ge", "Ge", "Ge", "Ge", "Ge", "Ge", "Ge", "Ge", "Ge", "Ge", "Ge", "Ge", "Ti", "Ge", "Ge", "Ti", "Ti", "Ge", "Ti", "Ti", "Ge", "Ti", "Ge", "Ti", "Ge", "Ti", "Ti", "Ge", "Ti", "Ge", "Ti", "Ge", "Ti", "Ti", "Ge", "Ge", "Ge", "Ge", "Ti", "Ti", "Ti", "Ti", "Ti", "Ti", "Ti", "Ti", "Ti", "Ti", "Ti", "Ti", "Cu", "Cu", "Cu", "Cu", "Cu", "Cu", "Cu", "Cu", "Cu", "Cu", "Cu", "Cu", "Cu", "Cu", "Cu", "Cu", "Cu", "Cu", "Cu", "Cu", "Cu", "Cu", "Cu", "Cu", "Ti", "Ti", "Ti", "Ti", "Ti", "Ti", "Ti", "Ti", "Ti", "Ti", "Ti", "Ti", "Cu", "Cu", "Cu", "Cu", "Cu", "Cu", "Cu", "Cu", "Cu", "Cu", "Cu", "Cu", "Cu", "Cu", "Cu", "Cu", "Cu", "Cu", "Cu", "Cu", "Cu", "Cu", "Cu", "Cu", "Ti", "Ti", "Ti", "Ti", "Ti", "Ti", "Ti", "Ti", "Ti", "Ti", "Ti", "Ti", "Cu", "Cu", "Cu", "Cu", "Cu", "Cu", "Cu", "Cu", "Cu", "Cu", "Cu", "Cu"], "cartesian_positions_angstrom": [[-3.623, -1.104, -17.027], [-6.232, -9.488, -16.933], [-4.261, -3.882, -16.892], [-11.575, -4.895, -16.852], [-8.337, -5.727, -16.818], [-5.575, -6.9, -16.823], [-8.224, 3.697, -16.814], [-10.269, -1.941, -16.791], [-5.65, 2.672, -16.758], [-7.636, -3.049, -16.742], [-6.363, -0.09, -16.789], [-9.569, 0.661, -16.794], [-2.362, -2.79, -15.705], [-6.282, -4.855, -15.503], [-1.514, -0.076, -15.525], [-5.495, -2.068, -15.498], [-7.474, -7.854, -15.421], [-4.356, 0.838, -15.453], [-3.528, -5.932, -15.359], [-9.632, -3.893, -15.318], [-10.468, -6.7, -15.242], [-7.415, 1.627, -15.176], [-4.428, -8.607, -15.091], [-8.462, -1.171, -14.916], [-1.69, -4.635, -14.082], [-3.361, -1.108, -13.96], [-8.287, -5.723, -13.983], [-3.914, -10.727, -13.656], [-4.216, -3.653, -13.671], [-5.358, 2.652, -13.569], [-5.871, -6.854, -13.48], [-0.754, -2.014, -13.54], [-7.168, -3.356, -13.46], [-5.927, -0.498, -13.49], [-2.566, 1.325, -13.218], [-9.872, -3.758, -12.489], [-3.176, -6.345, -12.559], [-10.289, -6.604, -12.382], [-8.591, -1.437, -12.213], [-4.397, -8.643, -12.106], [-7.821, 1.102, -12.228], [-5.493, -5.006, -11.878], [-2.383, -3.498, -11.777], [-4.94, 0.918, -11.561], [-7.452, -8.169, -11.586], [-5.468, -2.392, -11.474], [-3.281, -1.081, -11.098], [-8.045, -5.811, -10.927], [-8.082, 3.43, -11.022], [-3.964, -11.083, -10.796], [-7.78, -3.197, -10.771], [-2.21, 1.349, -10.238], [-3.889, -5.91, -9.986], [-9.814, -4.396, -9.798], [-8.098, -0.228, -9.897], [-6.48, 1.704, -9.875], [-2.017, -4.424, -9.55], [-6.216, -4.647, -9.471], [-8.023, -6.876, -8.318], [-3.912, -1.217, -8.317], [-7.98, 4.614, -8.254], [-6.171, -8.575, -8.095], [-10.033, -2.844, -7.974], [-5.816, -2.787, -7.92], [-4.098, -7.239, -7.952], [-1.889, -2.627, -7.885], [-7.946, -1.564, -7.894], [-6.059, 3.072, -7.89], [-6.02, -4.257, -6.02], [-6.02, 1.419, -6.02], [-2.007, -4.257, -6.02], [-2.007, 1.419, -6.02], [-10.033, -4.257, -6.02], [-4.013, 0.0, -6.02], [-8.027, -5.676, -6.02], [0.0, 0.0, -6.02], [-4.013, -5.676, -6.02], [-8.027, 0.0, -6.02], [-4.013, -1.419, -4.013], [-8.027, -7.095, -4.013], [-8.027, 4.257, -4.013], [-4.013, -7.095, -4.013], [-8.027, -1.419, -4.013], [-6.02, -8.514, -4.013], [-6.02, -2.838, -4.013], [-10.033, -2.838, -4.013], [-2.007, -2.838, -4.013], [-6.02, 2.838, -4.013], [-2.007, 1.419, -2.007], [-6.02, -4.257, -2.007], [-10.033, -4.257, -2.007], [-2.007, -4.257, -2.007], [-6.02, 1.419, -2.007], [-4.013, -5.676, -2.007], [-4.013, 0.0, -2.007], [-8.027, 0.0, -2.007], [0.0, 0.0, -2.007], [-8.027, -5.676, -2.007], [-4.013, -7.095, 0.0], [-4.013, -1.419, 0.0], [-8.027, -1.419, 0.0], [-8.027, 4.257, 0.0], [-8.027, -7.095, 0.0], [-2.007, -2.838, 0.0], [-6.02, -8.514, 0.0], [-6.02, 2.838, 0.0], [-10.033, -2.838, 0.0], [-6.02, -2.838, 0.0], [-2.007, -4.257, 2.007], [-2.007, 1.419, 2.007], [-6.02, 1.419, 2.007], [-10.033, -4.257, 2.007], [-6.02, -4.257, 2.007], [0.0, 0.0, 2.007], [-4.013, -5.676, 2.007], [-8.027, -5.676, 2.007], [-8.027, 0.0, 2.007], [-4.013, 0.0, 2.007], [-8.027, 4.257, 4.013], [-4.013, -7.095, 4.013], [-8.027, -7.095, 4.013], [-8.027, -1.419, 4.013], [-4.013, -1.419, 4.013], [-10.033, -2.838, 4.013], [-2.007, -2.838, 4.013], [-6.02, -2.838, 4.013], [-6.02, 2.838, 4.013], [-6.02, -8.514, 4.013], [-10.033, -4.257, 6.02], [-2.007, -4.257, 6.02], [-6.02, -4.257, 6.02], [-6.02, 1.419, 6.02], [-2.007, 1.419, 6.02], [-8.027, 0.0, 6.02], [0.0, 0.0, 6.02], [-4.013, 0.0, 6.02], [-8.027, -5.676, 6.02], [-4.013, -5.676, 6.02], [-7.936, 4.297, 7.925], [-5.869, -8.416, 7.907], [-8.034, -7.102, 7.998], [-1.986, -2.74, 7.974], [-6.068, 2.74, 7.99], [-6.046, -2.837, 8.062], [-4.053, -1.291, 8.109], [-8.13, -1.437, 8.212], [-10.153, -2.985, 8.313], [-3.89, -6.784, 8.382], [-1.867, -4.772, 9.475], [-11.26, -5.486, 9.701], [-6.135, -9.617, 10.045], [-5.939, -4.234, 10.096], [-6.307, -6.949, 10.061], [-8.907, -6.142, 10.186], [-7.262, 1.689, 10.05], [-3.667, -2.879, 10.248], [-4.659, 2.545, 10.26], [-3.882, -0.036, 10.429], [-3.754, -8.709, 10.744], [-8.649, -3.57, 10.764], [-1.259, -2.25, 10.797], [-3.863, -5.745, 10.865], [-7.836, -0.77, 10.717], [-6.804, 3.796, 11.565], [-5.741, -1.977, 11.673], [-0.818, 0.11, 11.796], [-5.902, 0.618, 12.025], [-10.065, -1.684, 12.168], [-9.32, 1.186, 12.246], [-10.461, -4.772, 12.388], [-6.697, -9.589, 12.589], [-5.5, -7.127, 12.529], [-8.06, -6.106, 12.608], [-3.197, -1.358, 12.691], [-3.882, -4.0, 12.802], [-7.181, -3.618, 12.987], [-5.04, 2.8, 13.154], [-8.66, 3.613, 13.365], [-4.213, -8.934, 13.974], [-7.804, -1.104, 13.483], [-3.056, -6.159, 14.226], [-10.471, -6.592, 14.318], [-5.26, -2.237, 14.322], [-7.192, 1.702, 14.302], [-9.371, -3.501, 14.371], [-5.926, -5.199, 14.381], [-1.479, 0.028, 14.548], [-4.542, 0.565, 14.464], [-7.012, -7.811, 14.615], [-2.381, -3.291, 14.723], [-8.345, -5.819, 15.671], [-9.004, 0.576, 15.711], [-6.63, -0.477, 15.803], [-7.163, -3.166, 15.758], [-5.181, 2.777, 15.851], [-10.798, -2.334, 16.005], [-4.959, -6.852, 15.954], [-8.364, 3.579, 15.916], [-3.26, -1.202, 15.896], [-11.297, -4.84, 15.897], [-6.736, -9.828, 16.041], [-4.372, -4.138, 15.992], [-4.717, -8.957, 17.098], [-9.244, -3.995, 17.057], [-6.397, -5.098, 17.099], [-1.245, -0.185, 17.185], [-10.381, -6.807, 17.07], [-7.142, -7.653, 17.168], [-2.307, -3.171, 17.221], [-7.136, 1.704, 17.02], [-4.667, 0.547, 17.107], [-3.003, -5.807, 17.043], [-8.64, -1.502, 16.836], [-5.242, -2.115, 17.078], [-6.544, -9.771, 18.602], [-11.302, -4.896, 18.53], [-8.399, -5.927, 18.502], [-3.286, -1.171, 18.515], [-8.317, 3.509, 18.521], [-5.226, 2.642, 18.489], [-4.348, -4.088, 18.545], [-9.143, 0.658, 18.458], [-6.527, -0.365, 18.506], [-5.135, -6.838, 18.535], [-10.483, -2.209, 18.541], [-7.31, -3.052, 18.447], [-4.577, -8.892, 19.987], [-9.19, -3.959, 19.948], [-6.447, -5.034, 19.904], [-1.177, -0.188, 19.937], [-10.441, -6.926, 19.934], [-7.134, -7.681, 19.941], [-2.379, -3.161, 19.909], [-7.119, 1.726, 19.932], [-4.594, 0.57, 19.948], [-3.064, -5.82, 19.947], [-8.568, -1.325, 19.981], [-5.214, -2.091, 19.921], [-6.567, -9.819, 21.191], [-11.186, -4.911, 21.164], [-8.479, -5.987, 21.166], [-3.18, -1.124, 21.14], [-8.435, 3.467, 21.16], [-5.124, 2.681, 21.159], [-4.418, -4.106, 21.159], [-9.114, 0.81, 21.147], [-6.56, -0.36, 21.175], [-5.099, -6.77, 21.166], [-10.572, -2.266, 21.174], [-7.201, -2.997, 21.152], [-4.422, -8.86, 22.625], [-9.271, -3.983, 22.617], [-6.413, -4.994, 22.517], [-1.221, -0.207, 22.581], [-10.427, -6.907, 22.594], [-7.216, -7.763, 22.563], [-2.366, -3.099, 22.574], [-7.225, 1.694, 22.596], [-4.443, 0.616, 22.607], [-3.162, -5.879, 22.579], [-8.482, -1.225, 22.61], [-5.238, -2.097, 22.561], [-6.495, -9.814, 24.004], [-11.172, -4.936, 24.074], [-8.518, -6.025, 23.966], [-3.096, -1.093, 24.043], [-8.466, 3.486, 24.008], [-5.171, 2.665, 23.978], [-4.422, -4.135, 23.936], [-9.166, 0.813, 24.027], [-6.537, -0.324, 23.998], [-5.125, -6.8, 23.874], [-10.528, -2.24, 24.053], [-7.216, -2.932, 23.973]]}}, {"contact_face": "(001)", "contact_strains_percent": [4.9, -1.1], "area_angstrom2": 91.1, "formula": "Cu73Ge110Ti63", "electron_barrier_eV": 0.56, "hole_barrier_eV": 0.09, "interface_energy_J_per_m2": -0.11, "rough_electron_barriers_at_the_semiconductors_upper_and_lower_faces_from_the_field_in_its_middle_eV": [0.44, 0.67], "k_mesh": [4, 2, 1], "largest_force_eV_per_angstrom": 0.071, "relaxation_settled": true, "thickest_mixed_layer_angstrom": 2.4, "contact_atoms": 136, "contact_atoms_over_3.6_angstrom_from_the_semiconductors": 88, "structure_from_the_learned_potential": {"lattice_angstrom": [[4.013, 5.676, 0.0], [-12.04, 5.676, 0.0], [4.789, 1.669, 47.58]], "species": ["Cu", "Cu", "Cu", "Cu", "Cu", "Cu", "Cu", "Cu", "Cu", "Ti", "Ti", "Ti", "Ti", "Ti", "Ti", "Ti", "Ti", "Ti", "Ge", "Ge", "Ge", "Ge", "Ti", "Ge", "Ti", "Ti", "Ge", "Ge", "Ge", "Cu", "Ti", "Ti", "Ge", "Ti", "Ti", "Ge", "Ge", "Ge", "Ge", "Ge", "Ge", "Ge", "Ge", "Ge", "Ge", "Ge", "Ge", "Ge", "Ge", "Ge", "Ge", "Ge", "Ge", "Ge", "Ge", "Ge", "Ge", "Ge", "Ge", "Ge", "Ge", "Ge", "Ge", "Ge", "Ge", "Ge", "Ge", "Ge", "Ge", "Ge", "Ge", "Ge", "Ge", "Ge", "Ge", "Ge", "Ge", "Ge", "Ge", "Ge", "Ge", "Ge", "Ge", "Ge", "Ge", "Ge", "Ge", "Ge", "Ge", "Ge", "Ge", "Ge", "Ge", "Ge", "Ge", "Ge", "Ge", "Ge", "Ge", "Ge", "Ge", "Ge", "Ge", "Ge", "Ge", "Ge", "Ge", "Ge", "Ge", "Ge", "Ge", "Ge", "Ge", "Ge", "Ge", "Ge", "Ge", "Ge", "Ge", "Ge", "Ge", "Ge", "Ge", "Ge", "Ge", "Ge", "Ge", "Ge", "Ge", "Ge", "Ti", "Ge", "Ti", "Ti", "Ti", "Ti", "Ti", "Ti", "Ge", "Ge", "Ti", "Cu", "Ge", "Ti", "Ge", "Ti", "Ge", "Ti", "Cu", "Cu", "Cu", "Cu", "Cu", "Cu", "Cu", "Cu", "Cu", "Cu", "Cu", "Cu", "Cu", "Cu", "Cu", "Cu", "Cu", "Ti", "Ti", "Ti", "Ti", "Ti", "Ti", "Ti", "Ti", "Ti", "Ti", "Ti", "Ti", "Ti", "Ti", "Ti", "Ti", "Ti", "Ti", "Cu", "Cu", "Cu", "Cu", "Cu", "Cu", "Cu", "Cu", "Cu", "Cu", "Cu", "Cu", "Cu", "Cu", "Cu", "Cu", "Cu", "Cu", "Ti", "Ti", "Ti", "Ti", "Ti", "Ti", "Ti", "Ti", "Ti", "Cu", "Cu", "Cu", "Cu", "Cu", "Cu", "Cu", "Cu", "Cu", "Cu", "Cu", "Cu", "Cu", "Cu", "Cu", "Cu", "Cu", "Cu", "Ti", "Ti", "Ti", "Ti", "Ti", "Ti", "Ti", "Ti", "Ti", "Cu", "Cu", "Cu", "Cu", "Cu", "Cu", "Cu", "Cu", "Cu"], "cartesian_positions_angstrom": [[-4.761, 5.854, -17.703], [-8.12, 7.252, -17.637], [-5.682, 3.241, -17.62], [-2.008, 5.664, -17.573], [-7.235, 9.818, -17.538], [1.244, 5.233, -17.474], [0.824, 2.083, -17.445], [-4.557, 9.549, -17.476], [-2.108, 2.149, -17.403], [-6.1, 7.813, -16.301], [-3.748, 4.084, -16.218], [-3.326, 7.375, -16.213], [-9.37, 9.01, -16.163], [-0.617, 3.837, -16.082], [-6.684, 5.103, -16.076], [-0.219, 6.89, -16.018], [-0.56, 0.566, -15.936], [-9.477, 6.006, -15.922], [-7.113, 9.803, -15.014], [-2.168, 5.426, -14.776], [-5.726, 3.055, -14.788], [1.357, 5.124, -14.791], [-4.466, 9.251, -14.483], [-5.016, 6.561, -14.328], [-2.4, 2.556, -14.296], [0.666, 2.532, -14.124], [-8.892, 7.978, -13.772], [-7.643, 5.919, -13.712], [-0.74, 0.522, -13.238], [-10.296, 5.62, -13.321], [-0.454, 4.988, -12.872], [-2.959, 7.278, -12.795], [-4.459, 1.988, -12.788], [-6.405, 8.253, -12.746], [-5.618, 4.59, -12.672], [-3.034, 4.577, -12.34], [-8.251, 3.946, -11.882], [-1.166, 2.706, -11.843], [1.74, 3.255, -11.786], [-7.996, 10.072, -11.707], [-6.038, 7.115, -10.372], [0.017, 5.692, -10.275], [-2.058, 7.156, -10.215], [-4.065, 5.562, -10.157], [-8.041, 5.632, -10.056], [-10.033, 7.164, -10.0], [-1.979, 1.442, -9.877], [0.033, 0.083, -9.741], [-5.994, 8.39, -8.135], [0.026, 4.36, -8.122], [-2.046, 8.474, -8.086], [-4.056, 4.25, -8.044], [-8.056, 4.228, -8.024], [2.009, 2.877, -7.985], [-1.99, 2.93, -7.967], [-7.964, 9.856, -7.929], [-6.02, 7.095, -6.02], [-2.007, 7.095, -6.02], [-10.033, 7.095, -6.02], [-2.007, 1.419, -6.02], [-8.027, 5.676, -6.02], [-4.013, 5.676, -6.02], [0.0, 0.0, -6.02], [0.0, 5.676, -6.02], [-8.027, 4.257, -4.013], [-4.013, 4.257, -4.013], [-8.027, 9.932, -4.013], [0.0, 4.257, -4.013], [-6.02, 8.514, -4.013], [-6.02, 2.838, -4.013], [2.007, 2.838, -4.013], [-2.007, 2.838, -4.013], [-6.02, 7.095, -2.007], [-2.007, 7.095, -2.007], [-10.033, 7.095, -2.007], [-2.007, 1.419, -2.007], [-8.027, 5.676, -2.007], [-4.013, 5.676, -2.007], [0.0, 0.0, -2.007], [0.0, 5.676, -2.007], [-8.027, 4.257, 0.0], [-4.013, 4.257, 0.0], [-8.027, 9.932, 0.0], [0.0, 4.257, 0.0], [-6.02, 8.514, 0.0], [-6.02, 2.838, 0.0], [2.007, 2.838, 0.0], [-2.007, 2.838, 0.0], [-6.02, 7.095, 2.007], [-2.007, 7.095, 2.007], [-10.033, 7.095, 2.007], [-2.007, 1.419, 2.007], [-8.027, 5.676, 2.007], [-4.013, 5.676, 2.007], [0.0, 0.0, 2.007], [0.0, 5.676, 2.007], [-8.027, 4.257, 4.013], [-4.013, 4.257, 4.013], [-8.027, 9.932, 4.013], [0.0, 4.257, 4.013], [-6.02, 8.514, 4.013], [-6.02, 2.838, 4.013], [2.007, 2.838, 4.013], [-2.007, 2.838, 4.013], [-6.02, 7.095, 6.02], [-2.007, 7.095, 6.02], [-10.033, 7.095, 6.02], [-2.007, 1.419, 6.02], [-8.027, 5.676, 6.02], [-4.013, 5.676, 6.02], [0.0, 0.0, 6.02], [0.0, 5.676, 6.02], [-5.983, 8.635, 7.887], [-8.051, 9.893, 7.931], [-2.12, 8.542, 8.01], [-9.933, 8.337, 8.095], [-4.077, 4.245, 8.127], [-1.989, 2.824, 8.1], [0.062, 4.225, 8.131], [-8.083, 4.478, 8.179], [-8.713, 6.624, 9.632], [-2.294, 6.883, 9.816], [-6.325, 7.714, 10.1], [-4.394, 5.507, 10.281], [-1.646, 1.677, 10.276], [-7.613, 10.2, 10.32], [-0.114, 5.388, 10.342], [-10.742, 6.75, 11.293], [-3.137, 8.567, 11.466], [2.304, 4.31, 11.524], [-9.31, 4.5, 11.672], [-2.73, 3.465, 11.864], [-8.238, 7.896, 12.041], [-2.089, 6.016, 12.24], [-0.015, 3.122, 12.187], [-5.265, 7.152, 12.334], [-5.143, 4.206, 12.48], [1.17, 6.487, 12.334], [-7.347, 5.672, 13.27], [-6.562, 9.302, 13.752], [-10.094, 6.488, 13.808], [-4.497, 2.088, 13.822], [-0.78, 1.237, 13.846], [-3.31, 8.549, 13.991], [-0.246, 4.999, 13.987], [2.586, 4.119, 14.02], [-3.945, 5.837, 14.132], [-2.393, 3.554, 14.572], [-7.96, 7.579, 14.989], [-5.286, 3.985, 15.231], [0.621, 2.857, 15.129], [-5.337, 7.539, 15.248], [-8.673, 4.79, 15.233], [1.319, 6.258, 15.221], [-1.911, 6.498, 15.281], [-7.763, 11.112, 15.411], [-4.055, 2.198, 16.492], [-9.949, 6.783, 16.452], [-0.539, 4.731, 16.479], [-6.547, 9.29, 16.463], [-3.27, 8.6, 16.533], [-3.839, 5.548, 16.567], [-1.138, 1.852, 16.539], [2.549, 4.003, 16.543], [-6.747, 5.825, 16.477], [1.261, 5.986, 17.905], [0.734, 2.891, 17.921], [-7.775, 11.159, 17.949], [-1.93, 6.703, 17.911], [-2.421, 3.616, 17.849], [-5.134, 7.375, 17.903], [-5.46, 4.066, 17.918], [-8.115, 7.843, 17.861], [-8.676, 4.797, 17.883], [2.607, 4.03, 19.597], [-9.983, 6.726, 19.603], [-6.462, 9.262, 19.583], [-0.62, 4.837, 19.572], [-1.096, 1.717, 19.594], [-3.773, 5.494, 19.564], [-4.074, 2.165, 19.568], [-6.786, 5.924, 19.576], [-3.327, 8.611, 19.592], [1.376, 5.797, 20.974], [0.671, 3.037, 20.998], [-7.856, 11.241, 21.002], [-1.996, 6.808, 20.958], [-2.502, 3.687, 20.97], [-5.204, 7.448, 20.978], [-5.328, 3.907, 20.963], [-7.994, 7.679, 21.004], [-8.712, 4.915, 20.991], [2.738, 3.86, 22.254], [-10.058, 6.845, 22.25], [-6.539, 9.363, 22.24], [-0.679, 4.942, 22.216], [-1.168, 1.796, 22.234], [-3.863, 5.59, 22.202], [-3.95, 1.973, 22.21], [-6.647, 5.757, 22.233], [-3.375, 8.73, 22.217], [1.345, 5.827, 23.549], [0.665, 3.004, 23.591], [-7.809, 11.209, 23.6], [-2.016, 6.786, 23.529], [-2.463, 3.646, 23.544], [-5.143, 7.427, 23.56], [-5.351, 3.948, 23.532], [-8.028, 7.73, 23.593], [-8.708, 4.9, 23.573], [2.756, 3.831, 24.949], [-10.065, 6.879, 24.958], [-6.527, 9.37, 24.951], [-0.709, 4.985, 24.903], [-1.198, 1.79, 24.925], [-3.869, 5.589, 24.892], [-3.945, 1.938, 24.853], [-6.61, 5.738, 24.918], [-3.374, 8.779, 24.878], [1.416, 5.682, 26.136], [0.629, 3.08, 26.17], [-7.862, 11.237, 26.182], [-2.076, 6.896, 26.09], [-2.552, 3.68, 26.102], [-5.191, 7.495, 26.132], [-5.258, 3.855, 26.101], [-7.942, 7.643, 26.19], [-8.722, 5.027, 26.153], [2.688, 3.903, 27.551], [-10.043, 6.813, 27.551], [-6.431, 9.324, 27.546], [-0.734, 4.885, 27.461], [-1.138, 1.712, 27.491], [-3.787, 5.557, 27.484], [-4.032, 1.985, 27.384], [-6.641, 5.88, 27.51], [-3.345, 8.744, 27.42], [1.353, 5.658, 28.791], [0.59, 3.073, 28.907], [-7.853, 11.208, 28.881], [-2.119, 6.948, 28.824], [-2.592, 3.605, 28.755], [-5.095, 7.522, 28.907], [-5.223, 3.85, 28.72], [-7.904, 7.666, 28.945], [-8.68, 5.053, 28.83]]}, "structure_relaxed_in_r2scan": {"lattice_angstrom": [[4.013, 5.676, 0.0], [-12.04, 5.676, 0.0], [4.823, 1.643, 47.618]], "species": ["Cu", "Cu", "Cu", "Cu", "Cu", "Cu", "Cu", "Cu", "Cu", "Ti", "Ti", "Ti", "Ti", "Ti", "Ti", "Ti", "Ti", "Ti", "Ge", "Ge", "Ge", "Ge", "Ti", "Ge", "Ti", "Ti", "Ge", "Ge", "Ge", "Cu", "Ti", "Ti", "Ge", "Ti", "Ti", "Ge", "Ge", "Ge", "Ge", "Ge", "Ge", "Ge", "Ge", "Ge", "Ge", "Ge", "Ge", "Ge", "Ge", "Ge", "Ge", "Ge", "Ge", "Ge", "Ge", "Ge", "Ge", "Ge", "Ge", "Ge", "Ge", "Ge", "Ge", "Ge", "Ge", "Ge", "Ge", "Ge", "Ge", "Ge", "Ge", "Ge", "Ge", "Ge", "Ge", "Ge", "Ge", "Ge", "Ge", "Ge", "Ge", "Ge", "Ge", "Ge", "Ge", "Ge", "Ge", "Ge", "Ge", "Ge", "Ge", "Ge", "Ge", "Ge", "Ge", "Ge", "Ge", "Ge", "Ge", "Ge", "Ge", "Ge", "Ge", "Ge", "Ge", "Ge", "Ge", "Ge", "Ge", "Ge", "Ge", "Ge", "Ge", "Ge", "Ge", "Ge", "Ge", "Ge", "Ge", "Ge", "Ge", "Ge", "Ge", "Ge", "Ge", "Ge", "Ge", "Ge", "Ge", "Ge", "Ti", "Ge", "Ti", "Ti", "Ti", "Ti", "Ti", "Ti", "Ge", "Ge", "Ti", "Cu", "Ge", "Ti", "Ge", "Ti", "Ge", "Ti", "Cu", "Cu", "Cu", "Cu", "Cu", "Cu", "Cu", "Cu", "Cu", "Cu", "Cu", "Cu", "Cu", "Cu", "Cu", "Cu", "Cu", "Ti", "Ti", "Ti", "Ti", "Ti", "Ti", "Ti", "Ti", "Ti", "Ti", "Ti", "Ti", "Ti", "Ti", "Ti", "Ti", "Ti", "Ti", "Cu", "Cu", "Cu", "Cu", "Cu", "Cu", "Cu", "Cu", "Cu", "Cu", "Cu", "Cu", "Cu", "Cu", "Cu", "Cu", "Cu", "Cu", "Ti", "Ti", "Ti", "Ti", "Ti", "Ti", "Ti", "Ti", "Ti", "Cu", "Cu", "Cu", "Cu", "Cu", "Cu", "Cu", "Cu", "Cu", "Cu", "Cu", "Cu", "Cu", "Cu", "Cu", "Cu", "Cu", "Cu", "Ti", "Ti", "Ti", "Ti", "Ti", "Ti", "Ti", "Ti", "Ti", "Cu", "Cu", "Cu", "Cu", "Cu", "Cu", "Cu", "Cu", "Cu"], "cartesian_positions_angstrom": [[-4.79, 5.922, -17.708], [-8.155, 7.256, -17.648], [-5.646, 3.262, -17.637], [-2.038, 5.703, -17.579], [-7.279, 9.85, -17.55], [1.207, 5.246, -17.465], [0.758, 2.124, -17.424], [-4.6, 9.565, -17.462], [-2.168, 2.209, -17.389], [-6.152, 7.786, -16.31], [-3.795, 4.2, -16.158], [-3.298, 7.439, -16.222], [-9.396, 9.008, -16.143], [-0.725, 3.892, -16.042], [-6.68, 5.064, -16.063], [-0.239, 6.92, -16.022], [-0.612, 0.565, -15.965], [-9.499, 5.991, -15.953], [-7.133, 9.796, -15.057], [-2.183, 5.534, -14.68], [-5.71, 3.043, -14.743], [1.328, 5.117, -14.798], [-4.46, 9.27, -14.509], [-4.98, 6.531, -14.367], [-2.49, 2.552, -14.239], [0.633, 2.542, -14.149], [-8.951, 7.926, -13.777], [-7.619, 5.928, -13.736], [-0.747, 0.557, -13.262], [-10.263, 5.546, -13.358], [-0.43, 4.964, -12.836], [-3.064, 7.28, -12.644], [-4.544, 1.95, -12.719], [-6.432, 8.242, -12.75], [-5.665, 4.64, -12.67], [-3.066, 4.504, -12.288], [-8.267, 3.9, -11.873], [-1.13, 2.704, -11.813], [1.748, 3.244, -11.778], [-8.013, 10.081, -11.758], [-6.071, 7.099, -10.376], [0.015, 5.646, -10.246], [-1.99, 7.184, -10.155], [-4.029, 5.597, -10.124], [-8.051, 5.6, -10.057], [-10.024, 7.159, -9.996], [-1.978, 1.413, -9.887], [0.04, 0.066, -9.76], [-5.983, 8.38, -8.126], [0.043, 4.338, -8.092], [-2.04, 8.502, -8.058], [-4.019, 4.235, -8.022], [-8.066, 4.232, -8.016], [2.024, 2.86, -7.982], [-1.963, 2.908, -7.976], [-7.955, 9.85, -7.936], [-6.02, 7.095, -6.02], [-2.007, 7.095, -6.02], [-10.033, 7.095, -6.02], [-2.007, 1.419, -6.02], [-8.027, 5.676, -6.02], [-4.013, 5.676, -6.02], [0.0, 0.0, -6.02], [0.0, 5.676, -6.02], [-8.027, 4.257, -4.013], [-4.013, 4.257, -4.013], [-8.027, 9.932, -4.013], [0.0, 4.257, -4.013], [-6.02, 8.514, -4.013], [-6.02, 2.838, -4.013], [2.007, 2.838, -4.013], [-2.007, 2.838, -4.013], [-6.02, 7.095, -2.007], [-2.007, 7.095, -2.007], [-10.033, 7.095, -2.007], [-2.007, 1.419, -2.007], [-8.027, 5.676, -2.007], [-4.013, 5.676, -2.007], [0.0, 0.0, -2.007], [0.0, 5.676, -2.007], [-8.027, 4.257, 0.0], [-4.013, 4.257, 0.0], [-8.027, 9.932, 0.0], [0.0, 4.257, 0.0], [-6.02, 8.514, 0.0], [-6.02, 2.838, 0.0], [2.007, 2.838, 0.0], [-2.007, 2.838, 0.0], [-6.02, 7.095, 2.007], [-2.007, 7.095, 2.007], [-10.033, 7.095, 2.007], [-2.007, 1.419, 2.007], [-8.027, 5.676, 2.007], [-4.013, 5.676, 2.007], [0.0, 0.0, 2.007], [0.0, 5.676, 2.007], [-8.027, 4.257, 4.013], [-4.013, 4.257, 4.013], [-8.027, 9.932, 4.013], [0.0, 4.257, 4.013], [-6.02, 8.514, 4.013], [-6.02, 2.838, 4.013], [2.007, 2.838, 4.013], [-2.007, 2.838, 4.013], [-6.02, 7.095, 6.02], [-2.007, 7.095, 6.02], [-10.033, 7.095, 6.02], [-2.007, 1.419, 6.02], [-8.027, 5.676, 6.02], [-4.013, 5.676, 6.02], [0.0, 0.0, 6.02], [0.0, 5.676, 6.02], [-6.002, 8.621, 7.89], [-8.044, 9.901, 7.94], [-2.106, 8.572, 7.998], [-9.928, 8.352, 8.079], [-4.057, 4.258, 8.122], [-1.992, 2.834, 8.083], [0.06, 4.23, 8.136], [-8.109, 4.478, 8.161], [-8.744, 6.638, 9.621], [-2.249, 6.941, 9.84], [-6.333, 7.811, 10.145], [-4.296, 5.52, 10.285], [-1.776, 1.684, 10.26], [-7.609, 10.244, 10.333], [-0.114, 5.406, 10.354], [-10.745, 6.752, 11.279], [-3.135, 8.558, 11.473], [2.326, 4.236, 11.507], [-9.248, 4.507, 11.673], [-2.742, 3.436, 11.833], [-8.203, 7.82, 12.04], [-2.062, 5.973, 12.231], [-0.058, 3.134, 12.142], [-5.261, 7.148, 12.324], [-5.149, 4.229, 12.426], [1.184, 6.45, 12.357], [-7.315, 5.643, 13.278], [-6.572, 9.31, 13.752], [-10.047, 6.507, 13.793], [-4.54, 2.106, 13.766], [-0.766, 1.221, 13.846], [-3.276, 8.524, 13.991], [-0.236, 4.957, 14.003], [2.569, 4.136, 14.006], [-3.938, 5.83, 14.123], [-2.403, 3.518, 14.502], [-7.95, 7.589, 15.0], [-5.307, 3.986, 15.206], [0.638, 2.846, 15.127], [-5.31, 7.541, 15.228], [-8.667, 4.787, 15.22], [1.273, 6.296, 15.209], [-1.893, 6.489, 15.248], [-7.719, 11.072, 15.371], [-4.123, 2.214, 16.459], [-9.945, 6.778, 16.433], [-0.528, 4.722, 16.46], [-6.507, 9.268, 16.444], [-3.26, 8.592, 16.528], [-3.814, 5.51, 16.524], [-1.081, 1.763, 16.506], [2.531, 4.056, 16.532], [-6.745, 5.829, 16.424], [1.239, 6.001, 17.904], [0.744, 2.884, 17.924], [-7.753, 11.143, 17.948], [-1.934, 6.696, 17.907], [-2.403, 3.568, 17.838], [-5.126, 7.344, 17.897], [-5.471, 4.082, 17.922], [-8.126, 7.874, 17.87], [-8.659, 4.819, 17.885], [2.596, 4.053, 19.585], [-9.962, 6.723, 19.597], [-6.442, 9.249, 19.574], [-0.616, 4.819, 19.555], [-1.087, 1.695, 19.578], [-3.757, 5.472, 19.553], [-4.082, 2.176, 19.567], [-6.798, 5.953, 19.577], [-3.326, 8.606, 19.574], [1.348, 5.826, 20.974], [0.682, 3.008, 20.983], [-7.833, 11.216, 20.99], [-1.994, 6.788, 20.951], [-2.486, 3.66, 20.971], [-5.175, 7.423, 20.972], [-5.353, 3.939, 20.961], [-8.012, 7.718, 21.009], [-8.696, 4.888, 20.984], [2.729, 3.875, 22.248], [-10.049, 6.83, 22.254], [-6.528, 9.36, 22.241], [-0.676, 4.931, 22.221], [-1.166, 1.791, 22.23], [-3.857, 5.582, 22.206], [-3.961, 1.981, 22.216], [-6.653, 5.768, 22.236], [-3.366, 8.718, 22.223], [1.349, 5.83, 23.558], [0.68, 2.999, 23.583], [-7.819, 11.2, 23.591], [-2.003, 6.78, 23.534], [-2.47, 3.637, 23.548], [-5.157, 7.42, 23.556], [-5.35, 3.95, 23.543], [-8.029, 7.736, 23.604], [-8.694, 4.9, 23.576], [2.744, 3.845, 24.973], [-10.061, 6.863, 24.975], [-6.527, 9.376, 24.97], [-0.698, 4.969, 24.92], [-1.191, 1.798, 24.945], [-3.872, 5.598, 24.917], [-3.953, 1.948, 24.887], [-6.624, 5.746, 24.946], [-3.371, 8.756, 24.899], [1.419, 5.698, 26.153], [0.639, 3.069, 26.181], [-7.861, 11.24, 26.192], [-2.064, 6.875, 26.116], [-2.552, 3.696, 26.122], [-5.202, 7.499, 26.145], [-5.267, 3.858, 26.122], [-7.952, 7.652, 26.204], [-8.72, 5.007, 26.173], [2.689, 3.909, 27.586], [-10.034, 6.814, 27.575], [-6.448, 9.322, 27.573], [-0.704, 4.886, 27.479], [-1.145, 1.71, 27.51], [-3.805, 5.558, 27.51], [-4.024, 1.995, 27.419], [-6.643, 5.874, 27.536], [-3.336, 8.728, 27.447], [1.36, 5.671, 28.854], [0.594, 3.056, 28.932], [-7.852, 11.228, 28.938], [-2.104, 6.923, 28.872], [-2.57, 3.633, 28.792], [-5.118, 7.531, 28.945], [-5.235, 3.864, 28.761], [-7.919, 7.671, 28.986], [-8.684, 5.042, 28.876]]}}], "notes_on_the_results": {"notes": ["at electron barriers under 0.28 eV the Fermi level is inside r²SCAN's own conduction band, whose electrons may hold the barrier up", "at hole barriers under 0.02 eV the Fermi level is inside r²SCAN's own valence band, whose holes may hold the barrier up", "in all of its cells the two crystals have mixed, so the interface isn't abrupt: the barrier there is that of the mixed layer found, and not of the contact's own crystal and face, and the interface energy includes the heat of that reaction, as far as this thin cell and short search let it go", "the search could add or remove atoms at the chemical potentials given, as if from a reservoir, and the interface energy includes what that gained; had the two crystals been their only source, with pure elements left over, the same cells would give 0.02 J/m², or less if those elements reacted in turn"]}, "run_times": ["structure search with the learned potential PET-MAD, 5 runs (216 to 274 atoms): 757 to 1,884 s each on 16 vCPUs (AMD EPYC, Intel Xeon).", "r²SCAN relaxation in our DFT code, 2 runs (246 to 274 atoms): 391 to 1,166 s each on 60 vCPUs (Intel Xeon).", "r²SCAN single point in our DFT code (274 atoms): 2,946 s on 60 vCPUs (Intel Xeon).", "r²SCAN single point in our DFT code (246 atoms): 229 s on 60 vCPUs (AMD EPYC)."]}